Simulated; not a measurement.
{"formula": "Y3RuSi3", "space_group": "Pnma", "property": "Bader charges", "method": {"name": "r²SCAN, with Bader's analysis of the density", "program": "our DFT code", "known_error": "In our tests on over 100 crystals, our DFT code's and VASP's mean charges of an element differed by 0.01 e in the median, and by about 0.3 e at most, in perchlorates, where our DFT code's match a calculation with all the electrons."}, "notes": ["Sites are numbered by element in the order of the structure's list, and are given only where an element's atoms differ by 0.05 e or more.", "A Bader charge is not an oxidation state: in a salt it's usually smaller, and in an alloy it also counts how the atoms share the space.", "Our own script averages the atoms' charges, and gives any maximum of the density on a bond between two like atoms of a non-metal or metalloid to those atoms.", "Electrons between the atoms, as in an electride, count as an atom's unless the density has a maximum there."], "caution": "The crystal's structure or ground state is in some doubt; see the notes after the results.", "structure": {"cell": {"a": 12.417, "b": 4.202, "c": 10.714}, "sites": [["Y", "4c", 0.0227, 0.25, 0.1182], ["Y", "4c", 0.1046, 0.25, 0.4199], ["Y", "4c", 0.3008, 0.25, 0.1641], ["Ru", "4c", 0.1821, 0.25, 0.8883], ["Si", "4c", 0.0421, 0.25, 0.7032], ["Si", "4c", 0.3207, 0.25, 0.5064], ["Si", "4c", 0.3416, 0.25, 0.7485]], "relaxed_in": "r²SCAN", "starting_structure": "a guess, made by putting other elements into another crystal's structure, and relaxing or resizing it with learned potentials"}, "values": {"mean_charges_e": {"Y": 1.57, "Ru": -1.23, "Si": -1.16}, "charges_of_unlike_sites_e": {"Y1": 1.57, "Y2": 1.54, "Y3": 1.6, "Si1": -1.54, "Si2": -0.82, "Si3": -1.12}, "mean_basin_volumes_Å3": {"Y": 15.8, "Ru": 23.7, "Si": 22.9}}, "ground_state": {"method": "r²SCAN", "program": "our DFT code", "energy_above_hull_meV_per_atom": 37, "magnetic_order": "none"}, "notes_on_the_results": {"notes": ["The remaining notes are on the crystal's structure and ground state.", "The crystal lies 37 meV per atom above another structure of this formula, one from Alexandria in space group C2/m."]}, "run_times": {"this_property": ["Our DFT code, r²SCAN single point with Bader charges (28 atoms, 162 k-points): 19 s on 16 vCPUs (AMD EPYC)."]}}